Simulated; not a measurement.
{"formula": "Hf2CoGe", "space_group": "Amm2", "property": "electric field gradients and quadrupole couplings", "method": {"name": "r²SCAN", "program": "dft", "known_error": "In our tests on 74 crystals, none a known magnet or with a U, 83 quadrupole couplings lay typically 10% from the measured ones, but small ones can be far off, and in four salts with nearly degenerate d orbitals Fe's Mössbauer splittings were mostly 1.6 to 3 times too large."}, "notes": ["The gradients are for atoms at rest. Vzz is the tensor's principal value of largest size. A coupling is the size of eQVzz/h, for the isotope's tabulated quadrupole moment Q (Stone, IAEA, INDC(NDS)-0833, 2021). A site's number counts its element's sites in the structure's order.", "Spin–orbit coupling is left out, which can move the gradients at and beside Hf. In our tests it moved some heavy elements' by next to nothing, and Bi's in Bi₂Se₃ by over half.", "The remaining notes are on the crystal's structure and ground state.", "r²SCAN puts the magnetic metals Cr, Fe and Co too low in energy beside many of their compounds, so one that has been made can seem unstable, most of all where that element is among its competing phases.", "r²SCAN can give a metal moments that are too large, or that the real one lacks, and can choose the wrong order."], "caution": "Some of these results are doubtful; see the notes after them.", "values": {"sites": {"Hf1": {"Vzz_1e21_V_per_m2": -16.5, "asymmetry": 0.25, "isotope": "177Hf", "quadrupole_coupling_size_MHz": 1346, "highest_NQR_line_MHz": 287}, "Hf2": {"Vzz_1e21_V_per_m2": 9.72, "asymmetry": 0.32, "isotope": "177Hf", "quadrupole_coupling_size_MHz": 792, "highest_NQR_line_MHz": 168}, "Co": {"Vzz_1e21_V_per_m2": -2.81, "asymmetry": 1.0, "isotope": "59Co", "quadrupole_coupling_size_MHz": 28.5, "highest_NQR_line_MHz": 5.46}, "Ge": {"Vzz_1e21_V_per_m2": -0.42, "asymmetry": 0.22, "isotope": "73Ge", "quadrupole_coupling_size_MHz": 1.98, "highest_NQR_line_MHz": 0.328}}}, "structure": {"cell": {"a": 3.832, "b": 3.62, "c": 9.961}, "sites": [["Hf", "2a", 0, 0, 0], ["Hf", "2b", 0.5, 0, 0.2894], ["Co", "2a", 0, 0, 0.7353], ["Ge", "2b", 0.5, 0, 0.5719]], "relaxed_in": "r²SCAN", "starting_structure": "a calculated one from the Alexandria database"}, "ground_state": {"method": "r²SCAN", "program": "dft", "energy_above_hull_meV_per_atom": 46, "magnetic_order": "antiferromagnetic"}, "notes_on_the_results": {"notes": ["By Löwdin's projections, Co's d orbitals hold 7.80 electrons, and dxy + dx²−y² − (dxz + dyz)/2 − dz² is +0.02, with z along the axis of Vzz. These counts move charge from anions to cations, so they compare only between sites with like neighbours, and to about 0.03 electron. A positive imbalance makes Vzz more positive, but uneven p orbitals, which aren't counted, often outweigh it.", "At Hf1, Hf2 and Ge, a coarser mesh of k-points may change the gradient by up to a quarter, or by 0.04 × 10²¹ V/m² where it is small.", "The gradients are those of the magnetic state, whose order, uneven filling of the orbitals or slight distortion can give a site a gradient or an asymmetry that the structure's symmetry forbids. Where it makes a site's atoms differ, the largest is given. Vzz runs from ±2.60 to 2.81 at Co, from −16.5 to −15.9 at Hf1, from +9.37 to +9.72 at Hf2 and from −0.42 to −0.37 at Ge. An NQR line leaves out the hyperfine field of that order, which would split it.", "Where the asymmetry is near 1, Vzz's sign and axis say little.", "The remaining notes are on the crystal's structure and ground state.", "A non-collinear magnetic order, of which none was calculated, is likely to be lower.", "In its magnetic order, a distortion shifts atoms by up to 0.02 Å, which is averaged out in the structure that is given."]}, "run_times": {"this_property": ["r²SCAN single point with electric field gradients, 2 runs (16 atoms, spin-polarised): 4.4 min (360 k-points) and 5.6 min (700 k-points) on 16 vCPUs (Intel Xeon).", "r²SCAN single point (16 atoms, 1,152 k-points, spin-polarised): 9.9 min on 16 vCPUs (AMD EPYC).", "Together these used 5.3 vCPU-hours."]}}